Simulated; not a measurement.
{"subject": "Diffusion of one Mo adatom on Al(111) with Ta in a quarter of its top layer", "series": ["Adatoms on Al(111) with Ta in a quarter of its top layer, in which the adatom changes", "Mo adatoms on Al(111), with a solute in a quarter of its top layer, in which the solute changes"], "substrate": "The cell has Al₆₀Ta₄ and one adatom, in 11.28 × 11.28 Å at 60°, and is 22.4 Å high. It was cut from the fcc crystal (a = 3.990 Å in r²SCAN+rVV10), with close-packed rows along x, and its lowest 32 atoms are held. The added element's arrangement is a chosen model, p(2×2), and wasn't compared with others, such as mixed, clustered or misfitted ones. The clean slab was relaxed in each semilocal method, also from one random shake, which found nothing lower by over 0.02 eV. No other reconstruction was tried, whatever the real face does.", "method": {"r²SCAN+rVV10": "Plane-wave PAW in the DFT code, with a cutoff of 450 eV (the middle of a smooth one), 3 × 3 k-points centred on Γ, Gaussian smearing of 0.15 eV extrapolated to zero, and a dipole correction. Spin is collinear, with a free moment. Each site and saddle is converged to 0.03 eV/Å on DFT's own forces, and each saddle's DFT curvature along its path is negative or nearly zero, unless a doubt says otherwise. Forces had an SCF tolerance of 1e-6 eV an atom, which is looser than the default. Each energy had the default, and the program's search for lower electronic states.", "PBEsol": "Converged in the same way at its own lattice constant (+0.6%), with a cutoff of 420 eV. r²SCAN+rVV10's points didn't give its barriers, so it had a search of its own, from those paths.", "RPBE": "Converged in the same way at its own lattice constant (+1.9%), with a cutoff of 420 eV. Its points began at r²SCAN+rVV10's, and it had no search of its own for other sites or paths.", "search": "The learned potential PET-MAD-S v1.6.0 and then PET-OMat-S v1.0.0, corrected to this case's 31 r²SCAN+rVV10 points, proposed the structures. From 9 unlike places it found 2 sites and traced 5 paths between sites, and 3 exchanges with one surface atom, of which DFT followed the lowest if it came within about 0.6 eV of the hops. Every energy here is DFT's, but which sites a saddle joins, and the stability of each point in other directions, rest on that corrected potential.", "left_out": "The energies have no zero-point or thermal part, and no spin–orbit coupling. The cell is neutral, and the surface has no defects but those named."}, "known_errors": ["No measurement on a strained, capped, alloyed or partly covered metal was compared. Against 87 measured barriers on flat faces, mostly of metals, r²SCAN+rVV10's median error is 26% (0.08 eV), more often too high than too low, which misses our mark of 20%. Between cases that share an adatom or a substrate and differ by over 0.1 eV, it has the right order in 169 of 186 pairs, with a mean error of 47% of the mean difference. The measurements have errors too, and those of different laboratories sometimes differ severalfold. On the 67 that all three have, the median errors are 25% in r²SCAN+rVV10, 26% in PBEsol and 19% in RPBE.", "Against 26 measured adsorption energies of metal atoms, nearly all on metals, r²SCAN+rVV10's median error is 26% (0.53 eV; always guessing the measured median gives 15%), and it binds too strongly in 21. That misses our mark of 10%.", "A harder search from other starts, begun on another potential, was made for 24 random cases of this sort. It changed none of 31 barriers by over 0.03 eV, and 2 more had a value in only one of the searches. Rearranged structures are only met by chance, and it met one over 0.1 eV below the usual search's lowest in 1 of those cases. In one its lowest site was 1.6 eV (20%) higher.", "In 15 random cases on flat metals, two more layers with a finer k-mesh and more vacuum changed barriers by a mean of 0.01 eV (2% of their mean size) and at most 0.03 eV, and adsorption energies by a mean of 0.04 eV (1% or less of their mean size) and at most 0.14 eV. In 1 case the larger cell gave no barrier. In one more the two cells' lowest sites were unlike structures, 2.8 eV apart.", "In 11 random cases on flat metals, a wider cell changed barriers by a mean of 0.01 eV (3% of their mean size) and at most 0.07 eV, and adsorption energies by a mean of 0.04 eV (1% of their mean size) and at most 0.11 eV. In one more the two cells' lowest sites were unlike structures, 1.1 eV apart."], "meanings": "An adsorption energy is from the clean slab and the free atom, and is negative where the atom binds. A barrier for hopping is the highest saddle on the lowest route that was found from the adatom's lowest site to a copy of it, less that site's energy. A structure counts as rearranged, and not as a site, if an atom of the slab has left its place, or if the adatom lies over 2 Å below where it would touch the slab from above (by covalent radii). In an exchange the adatom takes a surface atom's place, and that atom becomes the adatom. Its barrier also counts from the lowest site.", "energies_eV": {"barrier for hopping, in the easiest direction": {"r²SCAN+rVV10": 0.653, "PBEsol": 1.101, "RPBE": 1.128}, "barrier for exchange with a surface atom": {"r²SCAN+rVV10": 1.087, "PBEsol": 1.193, "RPBE": 1.128}, "adsorption energy": {"r²SCAN+rVV10": -2.728, "PBEsol": -4.046, "RPBE": -2.973}, "energy after an exchange, from the adatom's lowest site": {"r²SCAN+rVV10": -2.147}}, "agreement_between_methods": ["The barrier for hopping spans 0.475 eV among these 3 methods, or 49% of their mean size.", "The adsorption energy spans 1.318 eV among these 3 methods, or 41% of their mean size.", "Of the easiest hop and exchange, the easiest hop is lower in r²SCAN+rVV10 and PBEsol, while the two lie within 0.02 eV in RPBE.", "They agree on the sign of each energy that more than one of them gives."], "rates_per_second": {"about": "At 25, 100, 250 and 400 °C, for crossing one copy of that saddle from the site that its barrier counts from, by transition-state theory with no tunnelling or recrossing. Every method takes r²SCAN+rVV10's prefactors, which treat the adatom alone, on a held slab, as a quantum harmonic oscillator. The prefactors haven't been checked against measurements, and an error of 0.1 eV in a barrier changes a rate 49-fold at 25 °C and 5.6-fold at 400 °C.", "hopping, in the easiest direction": {"prefactor": "1.1e13, 1.0e13, 1.0e13, 1.0e13 (from vibrations of 2.9, 4.4 and 6.4 THz at the site, and 2.2 and 3.7 THz across the saddle)", "r²SCAN+rVV10": "9.8e1, 1.6e4, 5.3e6, 1.3e8", "PBEsol": "2.6e-6, 1.4e-2, 2.5e2, 5.8e4", "RPBE": "9.1e-7, 6.1e-3, 1.4e2, 3.7e4", "fastest_over_slowest": "1.1e8, 2.6e6, 3.8e4, 3.6e3"}, "exchange with a surface atom": {"prefactor": "1.1e13, 1.0e13, 1.0e13, 1.0e13 (assumed to be that for hopping in the easiest direction, so these rates may be tenfold off or more)", "r²SCAN+rVV10": "4.5e-6, 2.2e-2, 3.5e2, 7.4e4", "PBEsol": "7.3e-8, 8.1e-4, 3.3e1, 1.2e4", "RPBE": "9.1e-7, 6.1e-3, 1.4e2, 3.7e4", "fastest_over_slowest": "62, 27, 10, 6.2"}}, "routes_in_r²SCAN+rVV10": {"barrier for hopping, in the easiest direction": "Routes of this height span the whole plane. On the corrected potential one of them has 4 moves, of 1.1, 3.3, 1.1 and 1.2 Å, and advances by (-5.7, 0.0) Å.", "barrier for exchange with a surface atom": "On the corrected potential the Al atom that is pushed out ends 2.9 Å from where the adatom was."}, "sites_and_saddles_in_r²SCAN+rVV10": {"lowest site": {"place": "0.3 Å from a bridge", "nearest_neighbours_A": "1 Ta at 2.35", "height_over_the_clean_slab's_outermost_atom_A": 1.63, "most_displaced_atom_of_the_slab": "Al, by 0.31 Å", "adatom's_Bader_charge_e": -1.51, "adatom's_Hirshfeld_moment_muB": 0.0, "change_in_the_work_function_eV": -0.38, "atoms_around_the_adatom_A": "Mo 0.00 0.00 0.00; Ta 0.69 -1.14 -1.94; Al -0.93 1.62 -1.61; Al -2.15 -0.92 -1.37; Al 1.88 1.42 -1.35; Al -0.83 -3.50 -1.65; Al 3.47 -1.04 -1.64; Al 0.50 0.62 -4.08"}, "saddle of the hop": {"energy_over_the_lowest_site_eV": 0.653, "place": "0.2 Å from an fcc hollow (above no atom of the second layer)", "nearest_neighbours_A": "2 Al at 2.66, 1 Al at 2.73", "height_over_the_clean_slab's_outermost_atom_A": 2.02, "most_displaced_atom_of_the_slab": "Al, by 0.12 Å", "adatom's_Hirshfeld_moment_muB": 4.17, "cell's_moment_muB": 4.59, "change_in_the_work_function_eV": -0.37, "adatom's_rough_share_of_the_motion_along_the_path": 0.77, "atoms_around_the_adatom_A": "Mo 0.00 0.00 0.00; Al -1.45 -0.64 -2.13; Al 1.47 -0.64 -2.12; Al 0.01 1.84 -2.01; Ta 0.01 -3.06 -2.30; Ta -2.82 1.84 -2.32; Ta 2.85 1.84 -2.32"}, "saddle of the exchange": {"energy_over_the_lowest_site_eV": 1.087, "nearest_neighbours_A": "1 Ta at 2.43", "height_over_the_clean_slab's_outermost_atom_A": 1.35, "most_displaced_atom_of_the_slab": "Al, by 2.16 Å, with its neighbours 1 Mo at 2.55, 1 Ta at 2.59 Å", "adatom's_Bader_charge_e": -0.98, "adatom's_Hirshfeld_moment_muB": 1.99, "cell's_moment_muB": 1.99, "change_in_the_work_function_eV": -0.04, "adatom's_rough_share_of_the_motion_along_the_path": 0.56, "atoms_around_the_adatom_A": "Mo 0.00 0.00 0.00; Ta 0.84 1.57 -1.66; Al -1.35 -2.13 0.33; Al 2.18 -0.94 -1.29; Al -1.97 1.42 -1.26; Al 0.69 -3.28 -1.28; Al -3.30 -1.00 -1.36; Al -0.61 0.61 -3.78; Al 3.67 1.48 -1.38; Al 0.80 -1.79 -3.71"}, "end of the exchange": {"energy_over_the_lowest_site_eV": -2.147, "nearest_neighbours_A": "1 Al at 2.54, 1 Al at 2.64, 1 Al at 2.67, 1 Al at 2.70, 1 Al at 2.75, 1 Al at 2.77, 1 Al at 2.79, 1 Al at 2.80, 2 Ta at 2.85", "height_over_the_clean_slab's_outermost_atom_A": -0.34, "most_displaced_atom_of_the_slab": "Al, by 2.25 Å, with its neighbours 1 Mo at 2.54, 1 Ta at 2.71 Å", "place": "in the place of the atom that it pushed out", "adatom's_Hirshfeld_moment_muB": 0.0, "change_in_the_work_function_eV": 0.04, "atoms_around_the_adatom_A": "Mo 0.00 0.00 0.00; Al -0.33 -1.22 2.21; Al 1.39 -0.82 -2.08; Al -0.03 1.63 -2.11; Al -1.45 -0.80 -2.13; Al 2.73 -0.04 0.36; Al -1.40 2.36 0.33; Al -2.78 0.03 0.29; Al 1.41 -2.40 0.26; Ta -1.43 -2.46 0.07; Ta 1.42 2.47 0.04; Al 2.82 1.61 -2.11; Al -0.01 -3.29 -2.11; Al -2.84 1.63 -2.13"}}, "in_the_other_searches": {"PBEsol": {"lowest site": {"place": "0.3 Å from a bridge", "nearest_neighbours_A": "1 Ta at 2.34", "size_of_the_adatom's_moment_muB": 0.0}, "saddle of the easiest hop": {"nearest_neighbours_A": "1 Al at 2.33, 2 Al at 2.83, 1 Ta at 2.93, 1 Ta at 2.94", "size_of_the_adatom's_moment_muB": 0.0}}}, "clean_surface": {"work_function_eV": {"r²SCAN+rVV10": 4.21, "PBEsol": 4.18, "RPBE": 4.0}, "top_layer's_d_band_centre_from_the_Fermi_level_eV": {"r²SCAN+rVV10": {"Ta": 0.43}}}, "free_atom": {"moment_muB": {"r²SCAN+rVV10": 6.0, "PBEsol": 6.0, "RPBE": 6.0}}, "run_times": ["r²SCAN+rVV10 relaxation of a bulk metal in the DFT code (1 atoms): 7 s on 8 vCPUs (AMD EPYC).", "r²SCAN+rVV10 relaxation of a clean slab (64 atoms): 125 s on 16 vCPUs (AMD EPYC).", "search for sites and paths on the learned potential PET-MAD-S v1.6.0 (65 atoms): 276 s on 8 vCPUs (Intel Xeon).", "r²SCAN+rVV10 single points that steer the search in the DFT code, 8 runs (65 atoms): 46 to 200 s each on 16 vCPUs (AMD EPYC, AMD EPYC 9755, Intel Xeon).", "search for sites and paths on the learned potential PET-OMat-S v1.0.0, corrected to the DFT points so far, 8 runs (65 atoms): 174 to 477 s each on 8 vCPUs (AMD EPYC, Intel Xeon).", "r²SCAN+rVV10 points that settle a minimum, and its search for lower states, in the DFT code, 2 runs (65 atoms): 495 to 596 s each on 16 vCPUs (Intel Xeon).", "r²SCAN+rVV10 points that settle a saddle, and its search for lower states, in the DFT code, 3 runs (65 atoms): 311 to 567 s each on 16 vCPUs (AMD EPYC, Intel Xeon).", "r²SCAN+rVV10 single point of a clean slab, with the search for lower states, in the DFT code (64 atoms): 303 s on 16 vCPUs (Intel Xeon 6975P-C).", "r²SCAN+rVV10 states of a free atom in the DFT code (1 atoms): 25 s on 8 vCPUs (AMD EPYC).", "r²SCAN+rVV10 single points for the adatom's vibrations in the DFT code, 2 runs (65 atoms): 154 to 346 s each on 16 vCPUs (AMD EPYC 9755).", "PBEsol relaxation of a bulk metal in the DFT code (1 atoms): 5 s on 8 vCPUs (AMD EPYC).", "PBEsol relaxation of a clean slab, 2 runs (64 atoms): 27 to 168 s each on 16 vCPUs (AMD EPYC, Intel Xeon).", "PBEsol single point of a clean slab, with the search for lower states, in the DFT code (64 atoms): 78 s on 16 vCPUs (AMD EPYC).", "PBEsol states of a free atom in the DFT code (1 atoms): 10 s on 8 vCPUs (AMD EPYC).", "PBEsol points that settle a minimum, and its search for lower states, in the DFT code, 2 runs (65 atoms): 252 to 274 s each on 16 vCPUs (Intel Xeon).", "PBEsol points that settle a saddle, and its search for lower states, in the DFT code, 4 runs (65 atoms): 150 to 519 s each on 16 vCPUs (AMD EPYC, Intel Xeon).", "PBEsol single points that steer the search in the DFT code, 5 runs (65 atoms): 56 to 229 s each on 16 vCPUs (AMD EPYC, Intel Xeon, Intel Xeon Platinum 8375C).", "RPBE relaxation of a bulk metal in the DFT code (1 atoms): 6 s on 8 vCPUs (AMD EPYC).", "RPBE relaxation of a clean slab, 2 runs (64 atoms): 23 to 104 s each on 16 vCPUs (AMD EPYC, Intel Xeon).", "RPBE single point of a clean slab, with the search for lower states, in the DFT code (64 atoms): 120 s on 16 vCPUs (AMD EPYC).", "RPBE states of a free atom in the DFT code (1 atoms): 9 s on 8 vCPUs (AMD EPYC).", "RPBE points that settle a minimum, and its search for lower states, in the DFT code (65 atoms): 130 s on 16 vCPUs (AMD EPYC).", "RPBE points that settle a saddle, and its search for lower states, in the DFT code, 2 runs (65 atoms): 233 to 540 s each on 16 vCPUs (Intel Xeon)."]}